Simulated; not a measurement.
{"formula": "Cu2Ti3W(PO4)6", "space_group": "P1", "property": "Bader charges", "method": {"name": "r²SCAN+U (U = 1.4 eV on Ti and 3 eV on W), with Bader's analysis of the density", "program": "our DFT code", "known_error": "In our tests on over 100 crystals, our DFT code's and VASP's mean charges of an element differed by 0.01 e in the median, and by about 0.3 e at most, in perchlorates, where our DFT code's match a calculation with all the electrons."}, "notes": ["Sites are numbered by element in the order of the structure's list, and are given only where an element's atoms differ by 0.05 e or more.", "A Bader charge is not an oxidation state: in a salt it's usually smaller, and in an alloy it also counts how the atoms share the space.", "Our own script averages the atoms' charges, and gives any maximum of the density on a bond between two like atoms of a non-metal or metalloid to those atoms.", "The values leave out spin–orbit coupling.", "The remaining notes are on the crystal's structure and ground state.", "r²SCAN binds monovalent Cu in oxides too weakly against divalent Cu and the metal, by about 0.1 eV for each Cu atom in our test against measurement. So it makes Cu₂O unstable against CuO and Cu, though the real one is stable.", "The gap in r²SCAN+U may be too narrow, but a U on Mo or W can also open a gap in a crystal that is really a metal.", "The magnetic orders were compared without spin–orbit coupling, which is strong on W, and can change which is lowest.", "r²SCAN+U can choose the wrong magnetic order, or give one to a crystal that really has none.", "With a U, an order of the d orbitals can distort a crystal far more than it really does."], "caution": "The crystal's structure or ground state is in some doubt; see the notes after the results.", "values": {"mean_charges_e": {"Cu": 0.79, "Ti": 2.51, "W": 2.69, "P": 3.91, "O": -1.47}, "charges_of_unlike_sites_e": {"O1": -1.47, "O2": -1.46, "O3": -1.46, "O4": -1.48, "O5": -1.49, "O6": -1.45, "O7": -1.47, "O8": -1.46, "O9": -1.48, "O10": -1.47, "O11": -1.48, "O12": -1.5, "O13": -1.44, "O14": -1.47, "O15": -1.45, "O16": -1.48, "O17": -1.48, "O18": -1.44, "O19": -1.48, "O20": -1.44, "O21": -1.5, "O22": -1.48, "O23": -1.46, "O24": -1.46}, "mean_basin_volumes_Å3": {"Cu": 16.6, "Ti": 6.8, "W": 11.1, "P": 2.8, "O": 15.6}}, "structure": {"cell": {"a": 8.637, "b": 8.64, "c": 8.705, "alpha": 60.25, "beta": 60.41, "gamma": 60.25}, "sites": [["Cu", "1a", 0, 0, 0], ["Cu", "1a", 0.267, 0.7408, 0.517], ["Ti", "1a", 0.2103, 0.4517, 0.932], ["Ti", "1a", 0.4946, 0.7382, 0.0797], ["Ti", "1a", 0.9793, 0.2539, 0.5822], ["W", "1a", 0.7028, 0.9651, 0.4257], ["P", "1a", 0.1068, 0.6304, 0.2577], ["P", "1a", 0.3111, 0.1418, 0.756], ["P", "1a", 0.3791, 0.0686, 0.256], ["P", "1a", 0.5961, 0.5649, 0.7554], ["P", "1a", 0.8114, 0.3593, 0.2534], ["P", "1a", 0.8829, 0.8548, 0.7579], ["O", "1a", 0.0519, 0.4795, 0.4442], ["O", "1a", 0.0764, 0.6928, 0.7606], ["O", "1a", 0.1255, 0.1452, 0.7609], ["O", "1a", 0.1583, 0.5766, 0.0924], ["O", "1a", 0.2124, 0.1169, 0.4248], ["O", "1a", 0.2692, 0.329, 0.7692], ["O", "1a", 0.2689, 0.6677, 0.2451], ["O", "1a", 0.3514, 0.2185, 0.0723], ["O", "1a", 0.36, 0.9733, 0.9255], ["O", "1a", 0.3961, 0.8752, 0.2671], ["O", "1a", 0.4284, 0.5379, 0.7668], ["O", "1a", 0.466, 0.1267, 0.573], ["O", "1a", 0.5545, 0.6065, 0.9266], ["O", "1a", 0.5661, 0.0463, 0.2561], ["O", "1a", 0.6257, 0.5209, 0.2441], ["O", "1a", 0.6359, 0.7305, 0.5765], ["O", "1a", 0.7249, 0.8037, 0.9377], ["O", "1a", 0.7677, 0.385, 0.7478], ["O", "1a", 0.8024, 0.1811, 0.264], ["O", "1a", 0.8449, 0.3245, 0.427], ["O", "1a", 0.853, 0.8824, 0.5859], ["O", "1a", 0.9028, 0.0299, 0.7394], ["O", "1a", 0.937, 0.8202, 0.2422], ["O", "1a", 0.9754, 0.4061, 0.0777]], "relaxed_in": "r²SCAN+U (U = 1.4 eV on Ti and 3 eV on W)", "starting_structure": "a calculated one from the Materials Project"}, "ground_state": {"method": "r²SCAN+U", "program": "our DFT code", "energy_above_hull_meV_per_atom": 42, "magnetic_order": "ferromagnetic", "kind_of_order_is_decided_in_this_method": false}, "notes_on_the_results": {"notes": ["The remaining notes are on the crystal's structure and ground state.", "The crystal's relaxation moved far from the starting structure.", "The crystal's relaxation began in space group R3 with 36 atoms in the primitive cell, and didn't keep that symmetry.", "The magnetic order is undecided, since the lowest states are too close to rank with confidence. The spins lie 8.6 Å or more apart and hardly couple, so they would be paramagnetic at all but the lowest temperatures."]}, "run_times": {"this_property": ["Our DFT code, r²SCAN+U single point with Bader charges (36 atoms, 120 k-points, spin-polarised): 4.7 min on 16 vCPUs (AMD EPYC)."]}}